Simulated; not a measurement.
{"formula": "VMo2Rh3", "space_group": "Cmmm", "property": "relaxed structure and formation energy", "method": {"name": "r²SCAN", "program": "dft", "known_error": "On alloys and other crystals with few anions or none in our tests, it missed measured formation enthalpies by 0.05 eV per atom and volumes by 1.5% on average. Its competing phases and elements may have used any of our builds. Put on one zero, their energies agreed within 0.13 meV per atom in nine of ten, but about one magnetic run in fifty ended in another state."}, "notes": ["A learned potential took the relaxation's first steps, and DFT finished it. No distortion of lower symmetry was looked for, except any that an order of spins or orbitals brings, so the crystal may be unstable against one.", "The hull is built from a list of measured and predicted phases of these elements, in the same method. Most of those were relaxed by a learned potential and then loosely by DFT, which in a few left the potential's cell as it was.", "In our tests the cohesive energies of 22 transition metals missed by 0.4 eV per atom on average, and a compound carries its elements' errors in proportion.", "The states at the Fermi level are averaged over about 0.1 eV.", "A label such as Mo1 counts that element's sites, in the structure's order.", "The formation energy is relative to bcc V, bcc Mo and fcc Rh.", "Our list of phases has no other structure of this formula, so none was compared."], "structure": {"cell": {"a": 3.845, "b": 11.534, "c": 7.651}, "sites": [["V", "4i", 0, 0.3355, 0], ["Mo", "2a", 0, 0, 0], ["Mo", "2d", 0, 0, 0.5], ["Mo", "4j", 0, 0.3334, 0.5], ["Rh", "4l", 0, 0.5, 0.2478], ["Rh", "8n", 0, 0.1674, 0.2437]], "relaxed_in": "r²SCAN", "before_relaxation": {"source": "a calculated one from the Alexandria database", "space_group": "Cmmm", "cell": {"a": 3.873, "b": 11.644, "c": 7.711}, "sites": [["V", "4i", 0, 0.3359, 0], ["Mo", "2a", 0, 0, 0], ["Mo", "2d", 0, 0, 0.5], ["Mo", "4j", 0, 0.3334, 0.5], ["Rh", "4l", 0, 0.5, 0.2477], ["Rh", "8n", 0, 0.1675, 0.2437]]}}, "values": {"formation_energy_eV_per_atom": -0.254, "energy_above_hull_meV_per_atom": 29, "cohesive_energy_eV_per_atom": 5.63, "band_gap_eV": 0.0, "states_at_fermi_level_per_eV_per_atom": 0.63, "unenhanced_sommerfeld_coefficient_mJ_per_K2_per_mol_of_atoms": 1.48, "density_g_per_cm3": 10.8, "volume_Å3_per_atom": 14.14, "magnetic_order": "none", "list_of_orders": [{"order": "spins opposed in all of the V–V pairs at 2.75 Å and all at 7.66 Å (0.4 μB on V)", "energy_meV_per_magnetic_atom": -1.3}, {"order": "no moments", "energy_meV_per_magnetic_atom": 0}], "dimensions_of_bonding": 3, "is_polar": false, "nearest_neighbours_Å": {"Mo–Rh": 2.68, "V–Rh": 2.68, "Mo–Mo": 2.72}, "neighbours": {"V": "8 Rh (6 at 2.68 and 2 at 2.69 Å), 2 Mo at 2.70 Å and 2 V at 2.75 Å [cuboctahedron]", "Mo1": "8 Rh (4 at 2.68 and 4 at 2.70 Å) and 4 V at 2.70 Å [cuboctahedron]", "Mo2": "4 Mo at 2.72 Å and 8 Rh (4 at 2.72 and 4 at 2.75 Å) [cuboctahedron]", "Mo3": "4 Mo at 2.72 Å and 8 Rh (2 at 2.72, 2 at 2.74 and 4 at 2.75 Å) [cuboctahedron]", "Rh1": "2 V at 2.68 Å, 6 Mo (2 at 2.70 and 4 at 2.72 Å) and 4 Rh at 2.72 Å [cuboctahedron]", "Rh2": "3 V (2 at 2.68 and 1 at 2.69 Å), 5 Mo (1 at 2.68, 1 at 2.74 and 3 at 2.75 Å) and 4 Rh (2 at 2.71 and 2 at 2.72 Å) [cuboctahedron]"}, "lowest_mixture_of_other_formulas": [{"formula": "VRh3", "space_group": "P6_3/mmc", "share_of_atoms": 0.667, "formation_energy_eV_per_atom": -0.424, "structure_is_from": "the Materials Project"}, {"formula": "Mo", "share_of_atoms": 0.333}], "energy_above_that_mixture_meV_per_atom": 29}, "notes_on_the_results": {"notes": ["The VRh₃ in the mixture lies 9 meV per atom below a measured form, which is in space group Pm-3m (COD 1523066).", "This is the lowest state found from 14 collinear starts. The list's distances and energies, per V, are from rougher runs with fewer k-points, on the structure relaxed from parallel spins. With the two compared states relaxed and with the full k-points, the lowest of them no longer lies lower."]}, "run_times": {"relaxation_and_ground_state": ["The learned potential PET-OMat, first guess at the structure, which DFT may not use (12 atoms): 10 s on 4 vCPUs (AMD EPYC).", "r²SCAN single point, 10 runs (12 atoms): from 15 s (270 k-points, light settings) to 48 s (216 k-points, spin-polarised, light settings) on 4 vCPUs, summing to 4.5 min.", "r²SCAN single point, 14 runs: from 9 s (12 atoms, 540 k-points) to 1.7 min (24 atoms, 300 k-points, spin-polarised) on 16 vCPUs, summing to 9.3 min.", "r²SCAN relaxation, 4 runs: from 11 s (12 atoms, 240 k-points, 4 steps) to 2.5 min (24 atoms, 300 k-points, spin-polarised, 4 steps) on 16 vCPUs (AMD EPYC), summing to 3.4 min.", "r²SCAN single point with band energies (12 atoms, 300 k-points, bands at 204 k-points): 13 s on 16 vCPUs (AMD EPYC).", "Together these used 3.8 vCPU-hours."]}}